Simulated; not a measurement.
{"formula": "Ba2LaRuO6", "space_group": "R-3", "property": "magnetic ordering temperature, exchange couplings and magnons", "method": {"name": "r²SCAN linear response, with a classical Monte Carlo", "program": "The DFT code and UppASD 6.0.2", "known_error": "On insulators it came within a fifth of the measured ordering temperature for 10 of 16 in our first test, but within a quarter for only 3 of 11 in a second, where it gave 0.5 to 5 times the measured one."}, "notes": ["These values belong to the calculated collinear order, which may well not be the real one, and another order would have others.", "The spins are turned slightly, with all the electrons free to relax, and the energy is mapped on E = −Σ J e·e over pairs of unit vectors, so a positive J favours parallel spins.", "The response is on a k-mesh of 64 points, with 212 empty bands and a smearing of 0.05 eV.", "The model leaves out anisotropy, which can hold a collinear order against a small gain.", "The Curie–Weiss temperature is much rougher than an ordering temperature, and can have the wrong sign where couplings compete.", "A coupling's neighbours are the number of such pairs that an atom of its first site has, on average.", "With the same couplings, quantum spins S would have mean-field and Curie–Weiss temperatures (S + 1)/S times as large as these classical ones.", "The remaining notes are on the crystal's structure and ground state.", "A measured crystal that otherwise matches it is reported with a distortion to a lower symmetry, which the calculated one lacks.", "r²SCAN can choose the wrong magnetic order, or give one to a crystal that really has none."], "caution": "Some of these results are doubtful; see the notes after them.", "structure": {"cell": {"a": 6.085, "c": 14.678}, "sites": [["Ba", "6c", 0, 0, 0.2519], ["La", "3a", 0, 0, 0], ["Ru", "3b", 0, 0, 0.5], ["O", "18f", 0.0334, 0.4721, 0.2434]], "relaxed_in": "r²SCAN", "starting_structure": "a calculated one from the Materials Project"}, "values": {"neel_temperature_K": null, "mean_field_temperature_K": null, "curie_weiss_temperature_K": -183, "model_keeps_the_order": false, "magnon_bandwidth_meV": null, "mean_spins_with_what_they_induce_μB": {"Ru": 2.92}, "chief_couplings": [{"pair": "Ru–Ru", "distance_Å": 6.02, "neighbours": 6, "spins": "67% opposed", "J_meV": -4.42}, {"pair": "Ru–Ru", "distance_Å": 6.09, "neighbours": 6, "spins": "67% opposed", "J_meV": -3.46}, {"pair": "Ru–Ru", "distance_Å": 8.56, "neighbours": 6, "spins": "parallel", "J_meV": 0.02}]}, "measured": ["The measured magnetic order is antiferromagnetic, in a type IIIa pattern, by neutron diffraction, at low temperature, for the crystal whose published structure has space group C2/m (quoted by Thompson et al., Physical Review B, 2016).", "The measured Néel temperature is 29 K, for the crystal whose published structure has space group C2/m (quoted by Thompson et al., Physical Review B, 2016).", "A real order can be non-collinear, or repeat over a longer distance than any of the few arrangements that are calculated."], "ground_state": {"method": "r²SCAN", "program": "dft", "energy_above_hull_meV_per_atom": 0, "magnetic_order": "antiferromagnetic"}, "notes_on_the_results": {"notes": ["In this calculation it is an insulator.", "All of one atom's couplings add up to: Ru +11.4 meV. In such a sum each counts as positive where it favours this order. The model fades them out between 7 and 14 Å, and each sum is of the faded ones, though the chief couplings are given whole. Pairs that the crystal's symmetry relates have different couplings in this order, which no Heisenberg model on a rigid lattice would give. The couplings are therefore averaged, and then add up to: Ru +16.0 meV. In the model, parallel spins lie 32 meV per spin above this order, with the structure held.", "Cooled in UppASD, the model ends in a spiral or canted state, 0.08 meV per spin below this order. That gain is 1.0% of the cooled state's energy. In that state the Ru–Ru pairs at 6.02 Å that are parallel in this order have a mean cosine of −0.94, and the Ru–Ru pairs at 6.02 Å that are opposed in this order have a mean cosine of −0.15. That is for the averaged couplings. With those that were calculated, a small turn lowers this order's energy markedly, so a canted state or another order may lie lower.", "In a classical Monte Carlo (UppASD) the cooled state orders at 20 K, against 62 K in mean field. Since that state isn't the collinear order that was calculated, neither of its temperatures is given as a value. Couplings from small turns may not hold so far from the calculated order, so they suggest only that turning some spins would lower it.", "In our tests this response put near neighbours' couplings up to about 4 meV too far in favour of the order that it started from. With couplings as weak as these, that can decide whether the order is stable, and raise its temperature and its magnons' energies and speeds.", "The remaining notes are on the crystal's structure and ground state.", "Without a U, the gap in r²SCAN of a compound with moments on an open d shell can be several times too narrow.", "The ground state leaves out spin–orbit coupling, which is strong on Ru, and can change or remove the moments, and with them the order and any gap."]}, "run_times": {"this_property": ["r²SCAN single point (20 atoms, 60 k-points, spin-polarised, light settings): 11 s on 16 vCPUs (AMD EPYC).", "r²SCAN single point with exchange couplings (20 atoms, 64 k-points, spin-polarised): 3.5 min on 16 vCPUs (AMD EPYC).", "UppASD, classical Heisenberg Monte Carlo temperature scan with the model's ground state (2 spins and 78 couplings per cell, supercells of some thousands of spins): 23 s on 16 vCPUs (AMD EPYC).", "Together these used 66 vCPU-minutes."]}}